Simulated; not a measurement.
{"formula": "BaWO4", "space_group": "I4_1/a", "property": "a first look at the phonon spectrum and its stability", "method": {"name": "harmonic phonons in a learned potential, starting from the crystal as relaxed in r²SCAN", "program": "the learned potential PET-OMAD", "settings": {"potential": "PET-OMAD"}, "run_in": "PET-OMAD", "by_quantity": ["standard entropy: PET-OMAD, harmonic, on a structure that the potential relaxed and DFT didn't, at 298 K", "heat capacity: PET-OMAD, harmonic, at constant volume, on a structure that the potential relaxed and DFT didn't, at 298 K", "highest phonon at Γ without LO–TO splitting: PET-OMAD, harmonic, on a structure that the potential relaxed and DFT didn't"], "in_general": "The potential, and not DFT, relaxes the crystal. Force constants come from moving each atom in a supercell. A potential has no electric fields or spins, so the LO–TO splitting is missing. In PET-MAD, 14 of 217 non-magnetic crystals known at room temperature have imaginary modes, and nine in ten of the stable ones' entropies lie within 8% of measured ones (CRC Handbook; Robie and Hemingway, 1995). The potential gives the forces, and no DFT is run. Our own scripts relax the crystal, and find the force constants and frequencies at the calculated wavevectors. phonopy interpolates, and the scripts sum over its modes."}, "notes": ["Dispersion: every mode's frequency in cm⁻¹ along three lines from Γ, in the reciprocal axes of the conventional cell, up to the wave that doubles the primitive cell. A point with * is interpolated."], "structure": {"origin_choice": 2, "cell": {"a": 5.644, "c": 12.687}, "sites": [["Ba", "4a", 0, 0.25, 0.125], ["W", "4b", 0, 0.25, 0.625], ["O", "16f", 0.125, 0.0196, 0.7036]], "relaxed_in": "r²SCAN", "starting_structure": "a calculated one from the Materials Project"}, "values": {"has_no_imaginary_phonon_by_a_learned_potential": true, "lowest_optical_phonon_at_Γ_(negative_if_imaginary)_by_a_learned_potential_in_cm⁻¹": 58, "highest_phonon_at_Γ_without_the_LO_shift_by_a_learned_potential_in_cm⁻¹": 910, "lowest_phonon_among_the_waves_that_double_the_cell_(negative_if_imaginary)_by_a_learned_potential_in_cm⁻¹": 43, "most_imaginary_phonon_(negative_or_0_if_there_is_none)_by_a_learned_potential_in_cm⁻¹": 0, "top_of_the_phonon_spectrum_by_a_learned_potential_in_cm⁻¹": 915, "mean_phonon_frequency_by_a_learned_potential_in_cm⁻¹": 329, "ratio_of_the_lowest_phonon_gap's_upper_edge_to_its_lower_(1_if_there_is_no_gap)_by_a_learned_potential": 1.23, "zero-point_energy_by_a_learned_potential_in_meV_per_atom": 61.2, "vibrational_entropy_at_298_K_by_a_learned_potential_in_J/(K·mol_of_atoms)": 26.7, "harmonic_heat_capacity_at_298_K_by_a_learned_potential_in_J/(K·mol_of_atoms)": 19.5}, "notes_on_the_results": {"notes": ["Harmonic phonons in the learned potential PET-OMAD, which learned PBEsol, from moving each atom in a supercell at least 11 Å across. The potential itself relaxed the crystal, to 16.54 Å³ per atom, and every value here is for that structure, which DFT didn't relax. The potential has no electric fields, so a polar insulator's LO–TO splitting is missing, and the top of its spectrum may be too low.", "Stability: no mode is imaginary at the wavevectors that were calculated, and the interpolation finds none between them, though it can miss a weak instability to a uniform strain.", "At Γ the optical modes are at 58, 76 (×2), 100 (×2), 103 (×2), 113, 129 (×2), 131, 153, 190 (×2), 194, 247, 285 (×2), 310, 311, 328, 333 (×2), 359, 365, 787 (×2), 790, 796 (×2), 817, 908 and 910 cm⁻¹. The whole spectrum's top is 915 cm⁻¹.", "On the zone's boundary, where a wave doubles the cell, the lowest mode at each point is 43 cm⁻¹ at q = (0, 0, 1), 45 cm⁻¹ at q = (1/2, 0, 1/2) and 49 cm⁻¹ at q = (1/2, 1/2, 0). The softest has 50% of its kinetic energy on W, 29% on Ba and 21% on O, and moves the atoms mostly perpendicular to c. Here q is in the reciprocal axes of the conventional cell.", "Branches, with each element's share of their kinetic energy: 18 from 0 to 202 cm⁻¹ (40% O, 33% Ba, 27% W); 10 from 247 to 366 cm⁻¹ (95% O); 6 from 782 to 872 cm⁻¹ (88% O, 12% W); 2 from 905 to 915 cm⁻¹ (100% O). The widest gap between them spans 416 cm⁻¹. The lowest gap runs from 202 to 247 cm⁻¹, and the frequency of its upper edge is 1.23 times that of its lower edge.", "The mean frequency is 329 cm⁻¹. By element it is 100 for Ba, 182 for W and 423 for O. At 298 K the root-mean-square displacement along one axis, averaged over all directions, is 0.097 Å for Ba, 0.096 Å for W and 0.125 Å for O.", "The zero-point energy is 61.2 meV per atom, and the vibrational free energy, with it, is 18 meV per atom at 298 K, −91 at 600 K and −291 at 1000 K. At 298 K the entropy is 26.7 and the heat capacity at constant volume 19.5 J/(K·mol of atoms), which is 78% of 3R. These leave out anharmonicity, thermal expansion and any part of the electrons or spins.", "Along (ζ, 0, 0), ζ = 0: 0 (×3), 58, 76 (×2), 100 (×2), 103 (×2), 113, 129 (×2), 131, 154, 190 (×2), 194, 247, 285 (×2), 310, 311, 328, 333 (×2), 359, 365, 787 (×2), 790, 796 (×2), 817, 908, 910; ζ = 1/2*: 47, 58, 63, 67, 78, 85, 86, 92, 106, 109, 116, 126, 148, 160, 164, 166, 179, 189, 266, 291, 291, 314, 314, 326, 338, 340, 346, 353, 786, 789, 793, 802, 814, 868, 907, 912; ζ = 1: 42 (×2), 60 (×2), 73 (×2), 86 (×2), 115 (×2), 120 (×2), 152 (×2), 160 (×2), 161 (×2), 288 (×2), 304 (×2), 324 (×2), 337 (×2), 360 (×2), 785 (×2), 798 (×2), 849 (×2), 911 (×2).", "Along (ζ, ζ, 0), ζ = 0: as above; ζ = 1/4*: 33, 36, 62, 69, 73, 77, 85, 97, 100, 103, 121, 130, 137, 154, 164, 172, 183, 201, 252, 284, 289, 315, 319, 325, 328, 336, 347, 366, 788, 792, 799, 800, 809, 831, 907, 913; ζ = 1/2: 49 (×2), 65 (×2), 79 (×2), 83 (×2), 104 (×2), 125 (×2), 146 (×2), 166 (×2), 186 (×2), 272 (×2), 304 (×2), 328 (×2), 336 (×2), 352 (×2), 792 (×2), 801 (×2), 832 (×2), 909 (×2).", "Along (0, 0, ζ), ζ = 0: as above; ζ = 1/2*: 27 (×2), 52, 65, 68 (×2), 92 (×2), 110 (×2), 118, 126, 137 (×2), 151, 180 (×2), 182, 271, 286 (×2), 316, 317, 323, 336 (×2), 358, 365, 786 (×2), 797 (×2), 820, 831, 908, 914; ζ = 1: 42 (×2), 60 (×2), 73 (×2), 86 (×2), 115 (×2), 120 (×2), 152 (×2), 160 (×2), 161 (×2), 288 (×2), 304 (×2), 324 (×2), 337 (×2), 360 (×2), 785 (×2), 798 (×2), 849 (×2), 911 (×2)."]}, "run_times": {"this_calculation": ["The learned potential PET-OMAD, relaxation, and finite-displacement phonons in a supercell (96 atoms, 72 displacements): 26 s on 4 vCPUs (AMD EPYC).", "phonopy, phonon spectrum and thermal properties from given force constants (12 atoms): 2 s on 4 vCPUs (AMD EPYC).", "phonopy, phonon dispersion from given force constants (12 atoms): 2 s on 4 vCPUs (AMD EPYC).", "Together these used 2.0 vCPU-minutes."]}}